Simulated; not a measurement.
{"formula": "SrAg2MnV2O8", "space_group": "C2/c", "property": "surface energy and band edges", "of": {"face": "(0 0 1)", "termination": "half a plane of SrO2, with V at 1.62 Å, O at 1.78 Å, AgO at 2.08 Å, O at 2.59 Å, Mn at 3.41 Å, O at 4.24 Å, AgO at 4.75 Å, O at 5.05 Å, V at 5.21 Å, SrO2 at 6.86 Å and V at 8.51 Å beneath it as cut"}, "method": {"name": "r²SCAN+U (U = 1.7 eV on Mn and 1 eV on V) on a slab, with HSE06 for the band edges that are marked so", "program": "dft", "known_error": "Magnets with a gap are untested, and on ten faces of other crystals ionisation energies were on average 0.8 eV too low in r²SCAN and 0.4 eV off in HSE06, and up to 1.7 and 1.1 too low. No slab in those tests had a U."}, "notes": ["The slab was started in the crystal's magnetic order, and no other was tried at the face.", "The band edges are the crystal's own, and leave out the face's states in the gap.", "The moments are sizes, for each element's outermost atoms, however deep those lie. Each is within a sphere whose radius is about 0.4 of its atom's shortest bond, so a change in that bond at the face changes the value by that alone.", "The cut leaves half of one plane on each side, and a face that ends in a whole plane can have very different values.", "The cut breaks 14.6 Sr–O (2.53 to 3.10 Å) and 7.3 Ag–O (2.26 Å) bonds per nm², for the two new faces together.", "With a U, the d or f electrons at a face may have several states, and no other was sought.", "The slab is bare and stoichiometric. A learned potential (PET-OMat) chose its cut and starting positions, from which r²SCAN+U relaxed it, with its middle held. A reconstruction may have been missed.", "The remaining notes are on the crystal's structure and ground state.", "In our tests on oxides, the gap in r²SCAN with a U missed measured ones by 0.5 eV on average, and was about as often too wide as too narrow.", "r²SCAN+U can choose the wrong magnetic order, or give one to a crystal that really has none."], "caution": "Some of these results are doubtful; see the notes after them.", "values": {"surface_energy_J_per_m2": 0.71, "ionisation_energy_eV": 4.66, "electron_affinity_eV": 2.67, "ionisation_energy_hse06_eV": 5.22, "electron_affinity_hse06_eV": 2.3, "gap_at_face_eV": 1.8, "empty_surface_states_below_conduction_bottom_eV": 0.19, "tensile_surface_stress_averaged_over_directions_N_per_m": 1.6, "outer_atoms_move_out_from_slab_middle_A": {"O": 0.03, "Sr": -0.32}, "moment_within_spheres_of_topmost_atoms_μB": {"Mn": 4.17}, "their_moment_within_spheres_in_the_crystal_μB": {"Mn": 4.16}}, "structure": {"cell": {"a": 9.764, "b": 5.605, "c": 13.789, "beta": 90.55}, "sites": [["Ag", "8f", 0.1623, 0.4484, 0.0959], ["Sr", "4e", 0, 0.9169, 0.25], ["Mn", "4a", 0, 0, 0], ["V", "8f", 0.1735, 0.4607, 0.3696], ["O", "8f", 0.0724, 0.2088, 0.3812], ["O", "8f", 0.112, 0.308, 0.9401], ["O", "8f", 0.1589, 0.097, 0.5977], ["O", "8f", 0.1677, 0.4408, 0.7536]], "relaxed_in": "r²SCAN+U (U = 1.7 eV on Mn and 1 eV on V)", "starting_structure": "a measured one from the Crystallography Open Database", "slab": {"atoms": 112, "thickness_A": 27.6, "surface_cell": {"a": 5.61, "b": 9.76, "gamma": 90.0}}}, "ground_state": {"method": "r²SCAN+U", "program": "dft", "energy_above_hull_meV_per_atom": 23, "magnetic_order": "ferromagnetic", "kind_of_order_is_decided_in_this_method": false}, "notes_on_the_results": {"notes": ["The surface stress isn't converged with thickness: a thinner slab gives 1.2 N/m.", "Another cut of this face gives 0.71 J/m².", "The remaining notes are on the crystal's structure and ground state.", "The magnetic order is undecided, since the lowest states are too close to rank with confidence."]}, "run_times": {"this_property": ["The learned potential PET-OMat, first guess at the structure, which DFT may not use (28 atoms): 8 s on 4 vCPUs (Intel Xeon).", "The learned potential PET-OMat, screening and relaxations of candidate slabs, 4 runs: from 2.7 min (at most 96 atoms, 1 face) to 11 min (at most 96 atoms, 11 faces) on 16 vCPUs (AMD EPYC), summing to 25 min.", "r²SCAN+U relaxation in a fixed cell, 9 runs (spin-polarised, cell with vacuum): from 65 s (56 atoms, 6 k-points, 8 steps) to 8.8 min (140 atoms, 6 k-points, 10 steps) on 16 vCPUs (AMD EPYC), summing to 27 min.", "r²SCAN+U single point, 16 runs (spin-polarised): from 11 s (28 atoms, 40 k-points) to 3.4 min (140 atoms, 8 k-points, cell with vacuum) on 16 vCPUs (AMD EPYC), summing to 23 min.", "r²SCAN+U single point with band energies, 5 runs (spin-polarised): from 11 s (28 atoms, 30 k-points, bands at 1 k-point) to 9.1 min (140 atoms, 8 k-points, bands at 22 k-points, cell with vacuum) on 16 vCPUs (AMD EPYC), summing to 32 min.", "HSE06 single point with band energies (28 atoms, 30 k-points, bands at 3 k-points, spin-polarised): 66 s on 16 vCPUs (AMD EPYC).", "HSE06 single point, 4 runs (spin-polarised, cell with vacuum): from 4.1 min (56 atoms, 6 k-points) to 14 min (112 atoms, 3 k-points) on 16 vCPUs (AMD EPYC), summing to 29 min.", "Together these used 37 vCPU-hours.", "These runs were for 5 cuts of its faces together."]}}